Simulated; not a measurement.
{"formula": "KTl2AsI6", "space_group": "R3", "property": "relaxed structure and formation energy", "method": {"name": "r²SCAN+rVV10", "program": "our DFT code"}, "notes": ["A learned potential took the relaxation's first steps, and DFT finished it. No distortion of lower symmetry was looked for, except any that an order of spins or orbitals brings, so the crystal may be unstable against one.", "The values with spin–orbit coupling rest on a further run, with no atom moved. All the others leave it out. In our tests on six compounds, our DFT code and VASP differed by 0.01 eV per atom on average in the coupling's effect on the formation energy.", "The hull is built from a list of measured and predicted phases of these elements, in the same method. Most of those were relaxed by a learned potential and then loosely by DFT, which in a few left the potential's cell as it was.", "Without spin–orbit coupling, which lowers free atoms of Tl, Pb, Bi and Po, the cohesive energy is too high.", "A label such as Tl1 counts that element's sites, in the structure's order.", "The formation energy is relative to bcc K, hcp Tl, grey As and solid I₂.", "Our list of phases has no other structure of this formula, so none was compared.", "Without spin–orbit coupling, the gap in r²SCAN+rVV10 of a halide of Tl or Pb is typically about 10% too narrow.", "With spin–orbit coupling a gap in r²SCAN+rVV10 is usually too narrow, so it needn't be nearer the real one than the gap without."], "caution": "Some of these results are doubtful; see the notes after them.", "structure": {"cell": {"a": 8.594, "c": 19.618}, "sites": [["K", "3a", 0, 0, 0], ["Tl", "3a", 0, 0, 0.212], ["Tl", "3a", 0, 0, 0.7346], ["As", "3a", 0, 0, 0.5122], ["I", "9b", 0.021, 0.743, 0.5988], ["I", "9b", 0.0829, 0.3678, 0.0967]], "relaxed_in": "r²SCAN+rVV10", "before_relaxation": {"source": "a calculated one from the Alexandria database", "space_group": "R3", "cell": {"a": 8.583, "c": 21.643}, "sites": [["K", "3a", 0, 0, 0], ["Tl", "3a", 0, 0, 0.1982], ["Tl", "3a", 0, 0, 0.7111], ["As", "3a", 0, 0, 0.5091], ["I", "9b", 0.0196, 0.7389, 0.5892], ["I", "9b", 0.0744, 0.371, 0.0997]]}}, "values": {"formation_energy_eV_per_atom": -0.642, "energy_above_hull_meV_per_atom": 72, "cohesive_energy_eV_per_atom": 2.38, "band_gap_eV": 2.4, "gap_is_direct": false, "least_direct_gap_eV": 2.57, "density_g_per_cm3": 5.1, "volume_Å3_per_atom": 41.83, "magnetic_order": "none", "formation_energy_with_spin_orbit_eV_per_atom": -0.6, "band_gap_with_spin_orbit_eV": 2.21, "least_direct_gap_with_spin_orbit_eV": 2.24, "dimensions_of_bonding": 3, "is_polar": true, "nearest_neighbours_Å": {"As–I": 2.86, "K–I": 3.34, "Tl–I": 3.47}, "neighbours": {"K": "6 I (3 at 3.34 and 3 at 3.44 Å) [KI₆ octahedron, angles 79 to 105°]", "Tl1": "6 I (3 at 3.47 and 3 at 3.66 Å)", "Tl2": "6 I (3 at 3.48 and 3 at 3.52 Å)", "As": "6 I (3 at 2.86 and 3 at 2.88 Å) [AsI₆ octahedron]", "I1": "1 As at 2.86 Å, 1 K at 3.34 Å and 2 Tl at 3.47 and 3.52 Å", "I2": "1 As at 2.88 Å, 1 K at 3.44 Å and 2 Tl at 3.48 and 3.66 Å"}, "lowest_mixture_of_other_formulas": [{"formula": "Tl3As2I9", "space_group": "P2_1/c", "share_of_atoms": 0.467, "formation_energy_eV_per_atom": -0.431, "structure_is_by_analogy": true}, {"formula": "Tl3AsI6", "space_group": "P2_1/c", "share_of_atoms": 0.333, "formation_energy_eV_per_atom": -0.521, "structure_is_by_analogy": true}, {"formula": "KI", "space_group": "Fm-3m", "share_of_atoms": 0.2, "formation_energy_eV_per_atom": -1.693, "structure_is_from": "the Materials Project"}], "energy_above_that_mixture_meV_per_atom": 72}, "notes_on_the_results": {"notes": ["The crystal's relaxation moved far from the starting structure.", "Through its 6 I, Tl1 shares edges with 3 As, and corners with 6 Tl (Tl–I–Tl 106 to 125°). Through its 6 I, Tl2 shares a face with 1 As, and corners with 6 Tl (Tl–I–Tl 106 to 125°) and 3 As. Through its 6 I, As shares a face with 1 Tl, edges with 3 Tl, and corners with 3 Tl. That count leaves out K.", "No moments survive from a start with parallel spins.", "The band gap is indirect, from Γ to the zone-boundary point k = (0.5, 0, 0.5). The least direct gap lies at Γ. Here k is in the reciprocal axes of the conventional cell."], "on_the_method": {"known_error": "On compounds with a large volume per atom in our tests, it missed measured formation enthalpies by 0.06 eV per atom and volumes by 1.7% on average. Its competing phases and elements may have used any of our builds. Put on one zero, their energies agreed within 0.13 meV per atom in nine of ten, but about one magnetic run in fifty ended in another state."}}, "run_times": {"relaxation_and_ground_state": ["The learned potential PET-MAD, first guess at the structure, which DFT may not use (10 atoms): 26 s on 4 vCPUs (Intel Xeon).", "Our DFT code, r²SCAN+rVV10 single point, 2 runs (10 atoms): 9 s (16 k-points) and 22 s (3×3×3 k-mesh, spin-polarised) on 4 vCPUs (Intel Xeon).", "Our DFT code, r²SCAN+rVV10 relaxation, 3 runs (10 atoms): from 7 s (3×3×3 k-mesh, 2 steps) to 15 s (98 k-points, 2 steps) on 16 vCPUs (Intel Xeon), summing to 31 s.", "Our DFT code, r²SCAN+rVV10 single point with band energies, 2 runs (10 atoms, 3×3×3 k-mesh): 11 s (bands at 44 k-points) and 21 s (bands at 43 k-points) on 16 vCPUs (Intel Xeon).", "Our DFT code, r²SCAN+rVV10 single point with band energies (10 atoms, 3×3×3 k-mesh, bands at 15 k-points): 17 s on 4 vCPUs (Intel Xeon).", "Our DFT code, r²SCAN+rVV10+SOC single point with band energies, 2 runs (10 atoms, 16 k-points): 8 s (with a search for the band edges over many further k-points) and 19 s (bands at 9 k-points) on 16 vCPUs.", "Together these used 29 vCPU-minutes."]}}